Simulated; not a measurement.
{"formula": "NaCd4SbP2", "space_group": "R-3m", "property": "spin–orbit splittings at the band edges", "method": {"name": "r²SCAN with spin–orbit coupling", "program": "dft", "known_error": "In our tests on 11 semiconductors with no atom heavier than tellurium, r²SCAN's split-off energies were typically 5% under the measured ones (in Carrier and Wei, arXiv:cond-mat/0403409), while its gaps are usually too narrow, and its spin splittings have had only one test against measurement (Sakano et al., arXiv:1205.3005)."}, "notes": ["The bands, and so the gap, were made self-consistent with spin–orbit coupling, with no atom moved."], "caution": "The crystal's structure or ground state is in some doubt; see the notes after the results.", "structure": {"cell": {"a": 4.433, "c": 34.28}, "sites": [["Na", "3a", 0, 0, 0], ["Cd", "6c", 0, 0, 0.2062], ["Cd", "6c", 0, 0, 0.3962], ["Sb", "3b", 0, 0, 0.5], ["P", "6c", 0, 0, 0.2816]], "relaxed_in": "r²SCAN+rVV10", "starting_structure": "a calculated one, made by putting other elements into a structure from the Materials Project or the Crystallography Open Database and relaxing it with the learned potential PET-OMat"}, "values": {"r²SCAN_gap_without_the_coupling_eV": 0.07, "r²SCAN_gap_with_the_coupling_eV": 0.0}, "ground_state": {"method": "r²SCAN+rVV10", "program": "dft", "energy_above_hull_meV_per_atom": 12, "magnetic_order": "none"}, "notes_on_the_results": {"notes": ["With the coupling any gap is under 0.05 eV in this functional, so there are no band edges to tell of.", "The remaining notes are on the crystal's structure and ground state.", "In r²SCAN+rVV10, a gap as narrow as this crystal's is often half the real one, or less."]}, "run_times": {"this_property": ["r²SCAN single point, 2 runs (8 atoms): 12 s (50 k-points) and 18 s (578 k-points) on 4 vCPUs (Intel Xeon).", "r²SCAN single point with band energies (8 atoms, 338 k-points, bands at 144 k-points): 21 s on 16 vCPUs (Intel Xeon).", "r²SCAN single point with band energies (8 atoms, 338 k-points, bands at 25 k-points): 16 s on 4 vCPUs (Intel Xeon).", "r²SCAN+SOC single point with band energies (8 atoms, 169 k-points, with a search for the band edges over many further k-points): 9 s on 16 vCPUs (AMD EPYC).", "Together these used 11 vCPU-minutes."]}}